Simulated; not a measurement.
{"formula": "Li4GeO4", "space_group": "Cmcm", "property": "point defect", "of": {"defect": "Eu on Li's site", "site": ["Li", "8g", 0.1474, 0.2721, 0.25]}, "method": {"name": "r²SCAN supercell at one k-point, searched from several starting structures in PBEsol, corrected for its size, and set against HSE06's band edges", "program": "VASP 6.6.1, with our DFT code for the band edges and the permittivity, and pydefect 0.10.1 for the correction", "known_error": "Levels of a 4f shell weren't checked against measurement, but in r²SCAN Eu's lay 1.1 and 2.9 eV nearer the valence band, in two crystals, than an empirical model of spectra puts them; formation energies were 0.5 eV off for Schottky and Frenkel pairs, nearly all in halides, and a like calculation of neutral oxygen vacancies was 0.8 eV off."}, "notes": ["Where Eu has a partly filled d or f shell, its levels are less sure, since r²SCAN misplaces such a shell. Spin–orbit coupling is left out, though it is strong in the f shell of Eu.", "The remaining notes are on the crystal's structure and ground state.", "The gap in r²SCAN is typically 20 to 30% too narrow, by our tests."], "caution": "Some of these results are doubtful; see the notes after them.", "values": {"host_band_gap_eV": 6.19, "stable_charges": [2, 1, -1], "transition_levels": [{"charges": "+2/+1", "above_valence_band_eV": 2.34, "below_conduction_band_eV": 3.85}, {"charges": "+1/-1", "above_valence_band_eV": 4.84, "below_conduction_band_eV": 1.35}], "formation_energy_with_fermi_level_at_valence_band_top_eV": {"+2": -3.56, "+1": -1.22, "0": 4.09, "-1": 8.45, "-2": 14.74, "-3": 21.06}, "formation_energy_with_fermi_level_in_mid_gap_eV": 1.87, "growth_for_these_energies": {"favours_the_defect": "most", "chemical_potentials_from_elements_at_0_K_eV": {"Eu": -2.54, "Li": -1.11}, "in_equilibrium_with": ["elemental Ge", "solid LiEu₃O₄ from the Materials Project"]}, "unpaired_electrons": {"+2": 6, "+1": 7, "-1": 7}, "capture_of_a_carrier": {"charge_before": 2, "captures": "electron", "zero_phonon_line_eV": 3.85, "relaxation_energy_eV": 0.95, "mean_phonon_energy_meV": 72, "huang_rhys_factor": 13.1, "classical_barrier_to_nonradiative_capture_eV": 2.21, "emission_peak_if_radiative_eV": 2.9, "emission_width_at_300_K_eV": 0.66}}, "structure": {"cell": {"a": 7.754, "b": 7.307, "c": 6.038}, "sites": [["Li", "8e", 0.1612, 0, 0], ["Li", "8g", 0.1474, 0.2721, 0.25], ["Ge", "4c", 0, 0.6601, 0.25], ["O", "8f", 0, 0.2042, 0.5067], ["O", "8g", 0.1951, 0.5366, 0.25]], "relaxed_in": "r²SCAN", "starting_structure": "a measured one from the Crystallography Open Database"}, "ground_state": {"method": "r²SCAN", "program": "our DFT code", "energy_above_hull_meV_per_atom": 0, "magnetic_order": "none"}, "notes_on_the_results": {"notes": ["Charges from +4 to −4 were calculated, in a supercell of 72 atoms whose images lie 9.5 Å apart. There, at one mean-value k-point, away from Γ, VASP relaxed 36 defect structures with PBEsol, and then, with r²SCAN, the best at each charge that the defect held. A relaxation stops, often at its first step in the second functional, once it is predicted to gain under 4 meV more in the first or 8 meV in the second, and that gain is counted. One that runs out of steps may have up to 50 meV left. The size correction (after Kumagai and Oba) uses a static permittivity of 6.5 to 7.4 by axis. Of two sites it is on the one that is lowest at a charge of +2, by 0.67 eV in PBEsol. Its other charges were started only there, and on another site its levels may differ.", "Aligned by the mean electrostatic potential, HSE06's valence-band top lies 0.83 eV below r²SCAN's, and its conduction-band bottom 0.31 eV above r²SCAN's, whose gap is 5.05 eV with the supercell's settings. Unless it is said below, a deep level stays put while those edges move, so its depth changes by that edge's shift.", "The level (+1/−1) takes more than one electron at once (negative U), and there the charge 0 lies 0.48 eV higher.", "At a charge of +2, with six unpaired electrons and 97% of the atoms' spin on one Eu, it has 4 O at 2.20 to 2.32 Å and 1 Li at 2.64 Å, where Li had 4 O at 1.97 to 2.11 Å and 1 Li at 2.29 Å. At a charge of +1, with seven unpaired electrons and 98% of the atoms' spin on one Eu, it has 4 O at 2.28 to 2.41 Å and 3 Li at 2.62 to 2.71 Å, where Li had 4 O at 1.97 to 2.11 Å and 3 Li at 2.29 to 2.69 Å, and lies 0.3 Å off the site. At a charge of −1, with seven unpaired electrons and 99% of the atoms' spin on one Eu, it has 6 O at 2.38 to 2.75 Å, 1 Ge at 2.66 Å and 5 Li at 2.71 to 2.83 Å, where Li had 4 O at 1.97 to 2.11 Å, 5 Li at 2.29 to 2.69 Å and 1 Ge at 2.85 Å, and lies 0.5 Å off the site, and one O atom has moved 1.4 Å off its site.", "At a charge of +2 the defect can capture an electron from the conduction-band bottom, which frees 3.85 eV. The atoms then move, by 1.2 amu^½ Å in mass-weighted distance, and give 0.95 eV to phonons, so the emission peaks at 2.90 eV. Of that relaxation, 0.48 eV is the correction for the cell's size, mostly for the ions' polarisation beyond it. The motion and its forces are only those within the cell. By the forces that set off that motion, the phonons' mean energy is 72 meV, and so the Huang–Rhys factor is 13. That makes the band 0.62 eV wide at half its height in the cold, and 0.66 eV at 300 K. The two states' parabolas cross 2.2 eV up, which is the classical barrier to capture without light. Any error in HSE06's gap passes into these energies. Stiff modes rule the phonons' mean energy, so the Huang–Rhys factor is a lower bound. This isn't the light of a transition within Eu's own d or f shells, which wasn't calculated. The electron is taken from its band's edge, though by this method it first traps itself in this crystal, by 0.39 eV, which would lower the zero-phonon line by as much. In our tests in GaN, this method's emission peaks were 0.15 to 0.9 eV too low.", "With the Fermi level at the valence-band top, the formation energy is 28.75 eV at a charge of −4. By these runs that charge is never stable, and in a larger cell the defect may not keep it.", "O₂ is taken as no richer than at 1000 K and 1 bar, and all else is at 0 K. With the Fermi level less than 1.78 eV above the valence-band top its energy is below zero, so it would form until it had pushed the Fermi level back.", "The size correction reaches 1.9 eV, so the energy at a charge of +2 and −3 is less sure. Each charge's spin was set by Hund's rule. Only the nearest neighbours are listed, so longer bonds may be left out. HSE06 often makes so wide a gap too narrow, by a few tenths of an eV or, in the widest, by over 2 eV, so levels may lie further from one edge or both than is given, and one just inside the true gap may be missed. The edges' error also passes into the formation energies of charged states, and of those with a shallow or localised carrier.", "The remaining notes are on the crystal's structure and ground state.", "Learned potentials relaxed some other structures of this formula and put them higher, and DFT didn't calculate them, so one may still be lower."]}, "run_times": {"this_property": ["Our DFT code, r²SCAN single point (18 atoms, 60 k-points): 8 s on 4 vCPUs (Intel Xeon 6975P-C).", "Our DFT code, HSE06 single point (18 atoms, 32 k-points): 9 s on 16 vCPUs (AMD EPYC 9R45).", "Our DFT code, r²SCAN single point with band energies (18 atoms, 108 k-points, bands at 4 k-points): 9 s on 4 vCPUs (Intel Xeon 6975P-C).", "Our DFT code, r²SCAN DFPT Γ-point phonons, permittivity and Born charges with their ground state (18 atoms, 60 k-points, further k-points of its own for the field's response): 24 s on 16 vCPUs (AMD EPYC).", "pydefect, finite-size charge corrections, 39 runs: 2 to 4 s each on 4 vCPUs, summing to 94 s.", "Its runs, timed or not, include those on the perfect crystal, and any on an element, but not those behind its hull of competing phases."]}}